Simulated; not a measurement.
{"formula": "Cs2NbBr4F2", "space_group": "C2/m", "property": "Bader charges", "method": {"name": "r²SCAN+rVV10, with Bader's analysis of the density", "program": "our DFT code", "known_error": "In our tests on over 100 crystals, our DFT code's and VASP's mean charges of an element differed by 0.01 e in the median, and by about 0.3 e at most, in perchlorates, where our DFT code's match a calculation with all the electrons."}, "notes": ["A Bader charge is not an oxidation state: in a salt it's usually smaller, and in an alloy it also counts how the atoms share the space.", "Our own script averages the atoms' charges, and gives any maximum of the density on a bond between two like atoms of a non-metal or metalloid to those atoms.", "The remaining notes are on the crystal's structure and ground state.", "Without a U, the gap in r²SCAN+rVV10 of a compound with moments on an open d shell can be several times too narrow.", "r²SCAN+rVV10 can choose the wrong magnetic order, or give one to a crystal that really has none."], "values": {"mean_charges_e": {"Cs": 0.87, "Nb": 2.27, "Br": -0.65, "F": -0.71}, "mean_basin_volumes_Å3": {"Cs": 37.2, "Nb": 12.3, "Br": 39.0, "F": 17.7}}, "structure": {"cell": {"a": 9.865, "b": 10.727, "c": 7.298, "beta": 132.2}, "sites": [["Cs", "4g", 0, 0.2109, 0], ["Nb", "2c", 0, 0, 0.5], ["Br", "4h", 0, 0.2444, 0.5], ["Br", "4i", 0.288, 0, 0.9741], ["F", "4i", 0.1468, 0, 0.4169]], "relaxed_in": "r²SCAN+rVV10", "starting_structure": "a calculated one, made by putting other elements into a structure from the Materials Project or the Crystallography Open Database and relaxing it with the learned potential PET-OMat"}, "ground_state": {"method": "r²SCAN+rVV10", "program": "our DFT code", "energy_above_hull_meV_per_atom": 3, "magnetic_order": "antiferromagnetic"}, "notes_on_the_results": {"notes": ["The basins leave out 3% of the cell, where the density is under 0.001 electrons per bohr³."]}, "run_times": {"this_property": ["Our DFT code, r²SCAN+rVV10 single point with Bader charges (18 atoms, 64 k-points, spin-polarised): 58 s on 16 vCPUs (Intel Xeon)."]}}